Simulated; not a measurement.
{"formula": "ScMn4Al8", "space_group": "I4/mmm", "property": "magnetic ground state among collinear orders", "method": {"name": "r²SCAN", "program": "dft", "known_error": "On metals of V to Ni other than oxides and halides in our tests, it told rightly whether a magnet has a net moment or is an antiferromagnet in 82 of 96, made strong magnets' net moments 14% too large on average, and gave moments to 13 of 22 that have no magnetic order."}, "notes": ["The moments are spins alone, and a site's is that within a sphere whose radius is about 0.4 of its atom's shortest bond.", "r²SCAN can give a metal moments that are too large, or that the real one lacks, and can choose the wrong order."], "caution": "Some of these results are doubtful; see the notes after them.", "structure": {"cell": {"a": 8.786, "c": 5.046}, "sites": [["Sc", "2a", 0, 0, 0], ["Mn", "8f", 0.25, 0.25, 0.25], ["Al", "8i", 0.3381, 0, 0], ["Al", "8j", 0.2813, 0.5, 0]], "relaxed_in": "r²SCAN", "starting_structure": "a measured one from the Crystallography Open Database"}, "values": {"magnetic_order": "antiferromagnetic", "kind_of_order_is_decided_in_this_method": true, "net_moment_μB_per_formula_unit": 0.0, "site_moments_μB": {"Mn": [2.6, -2.6]}, "list_of_orders": [{"order": "parallel spins", "energy_meV_per_magnetic_atom": 0}, {"order": "the ground state's order (spins opposed in all of the Mn–Mn pairs at 2.59 Å and all at 4.35 Å)", "energy_meV_per_magnetic_atom": 6.7}, {"order": "spins opposed in half of the Mn–Mn pairs at 2.59 Å and half at 4.35 Å", "energy_meV_per_magnetic_atom": 27}, {"order": "spins opposed in none of the Mn–Mn pairs at 2.59 Å and 1/4 at 4.35 Å", "energy_meV_per_magnetic_atom": 36}]}, "measured": ["Measurements find no magnetic order, down to 4.2 K, by ac magnetic susceptibility, on a polycrystal (Nirmala et al., Physica B Condensed Matter, 2003)."], "ground_state": {"method": "r²SCAN", "program": "dft", "energy_above_hull_meV_per_atom": 17}, "notes_on_the_results": {"notes": ["By their coarse meshes of k-points, the list's energies can be several meV off.", "Spins are opposed in all of the Mn–Mn pairs at 2.52 Å. The spins form alternating (111) layers, 2.0 Å apart.", "This is the lowest state found from 11 collinear starts. The list's distances and energies, per Mn, are from rougher runs with fewer k-points, on the structure relaxed from parallel spins. With the two compared states relaxed and with the full k-points, this state lies 22 meV per Mn below parallel spins. The list leaves out further states, from +67 up.", "This order ends lower than in the list, after a relaxation that strains the crystal by up to 2.7%."]}}